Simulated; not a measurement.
{"formula": "AgInF4", "space_group": "P2_1/c", "property": "band gap under pressure", "method": {"name": "r²SCAN, from cells of slightly less and more volume with the shape and atoms relaxed, at 0 K", "program": "dft", "known_error": "In our tests of r²SCAN on nine mostly stiff crystals without moments, the gap's dE/d ln V was on average 1.0 eV from the measured one and its dE/dP 7 meV per GPa, though a soft crystal's error per GPa can be many times that."}, "notes": ["The remaining notes are on the crystal's structure and ground state.", "r²SCAN puts Cu's and Ag's filled d levels too high, so such a compound's gap is typically 1 to 2 eV too narrow, and can close."], "values": {"gap_slope_with_pressure_meV_per_GPa": -51.3, "gap_slope_with_log_volume_eV": 2.31, "least_direct_gap_slope_with_log_volume_eV": 2.31, "hydrostatic_bulk_modulus_GPa": 45.0}, "structure": {"cell": {"a": 5.882, "b": 5.336, "c": 5.649, "beta": 97.83}, "sites": [["Ag", "2a", 0, 0, 0], ["In", "2d", 0.5, 0, 0.5], ["F", "4e", 0.1866, 0.1479, 0.3856], ["F", "4e", 0.384, 0.6804, 0.2945]], "relaxed_in": "r²SCAN", "starting_structure": "a calculated one from the Open Quantum Materials Database"}, "ground_state": {"method": "r²SCAN", "program": "dft", "energy_above_hull_meV_per_atom": 18, "band_gap_eV": 1.21, "magnetic_order": "none"}, "notes_on_the_results": {"notes": ["With 2% less and more volume (steps of 0.02 in ln V), and the shape and atoms relaxed, the pressure changes by +1.00 and −0.80 GPa, which is a bulk modulus of 45.0 GPa. Each 1% of volume changes a by 0.55%, b by 0.05% and c by 0.53%, and the angles too.", "The r²SCAN gap changes by −45 meV when squeezed and by +48 meV when stretched, so dE/d ln V is 2.31 eV and dE/dP is −51.3 meV per GPa.", "The gap stays direct, so the least direct gap has nearly the same slope."]}, "run_times": {"this_property": ["r²SCAN relaxation in a fixed cell, 9 runs (12 atoms, 224 k-points): from 10 s (2 steps) to 26 s (4 steps) on 16 vCPUs (AMD EPYC), summing to 2.2 min.", "r²SCAN single point with band energies, 3 runs (12 atoms, 48 k-points, bands at 73 k-points): 11 to 24 s each on 4 vCPUs (AMD EPYC), summing to 47 s.", "Together these used 38 vCPU-minutes."]}}